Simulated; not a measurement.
{"formula": "C16H12BrNO", "space_group": "P-1", "property": "band gap", "method": {"name": "HSE06, without phonons or spin–orbit coupling, but for the values that name the coupling", "program": "dft", "known_error": ""}, "values": {"band_gap_eV": 3.63, "gap_type": "direct", "valence_top_at": "Γ", "conduction_bottom_at": "Γ", "least_direct_gap_eV": 3.63, "band_gap_with_spin_orbit_eV": 3.63}, "structure": {"cell": {"a": 4.43, "b": 9.414, "c": 14.883, "alpha": 88.54, "beta": 84.26, "gamma": 87.63}, "sites": [["C", "2i", 0.0031, 0.2543, 0.0489], ["C", "2i", 0.066, 0.7539, 0.7891], ["C", "2i", 0.0857, 0.7803, 0.4008], ["C", "2i", 0.0923, 0.9582, 0.6744], ["C", "2i", 0.1305, 0.8061, 0.8718], ["C", "2i", 0.1315, 0.3573, 0.2115], ["C", "2i", 0.1334, 0.9627, 0.28], ["C", "2i", 0.1575, 0.1338, 0.5521], ["C", "2i", 0.1739, 0.649, 0.4381], ["C", "2i", 0.198, 0.3661, 0.0488], ["C", "2i", 0.212, 0.8137, 0.7018], ["C", "2i", 0.2273, 0.8286, 0.3168], ["C", "2i", 0.2612, 0.4174, 0.1313], ["C", "2i", 0.3994, 0.5647, 0.3932], ["C", "2i", 0.4568, 0.3875, 0.6898], ["C", "2i", 0.4594, 0.7417, 0.2726], ["H", "2i", 0.0591, 0.6161, 0.5025], ["H", "2i", 0.182, 0.3983, 0.2756], ["H", "2i", 0.184, 0.7417, 0.6468], ["H", "2i", 0.2432, 0.0021, 0.2165], ["H", "2i", 0.2856, 0.8917, 0.8742], ["H", "2i", 0.2961, 0.412, 0.9858], ["H", "2i", 0.2763, 0.4525, 0.7247], ["H", "2i", 0.407, 0.9449, 0.5629], ["H", "2i", 0.4115, 0.505, 0.1335], ["H", "2i", 0.4578, 0.8196, 0.7044], ["H", "2i", 0.4262, 0.2219, 0.7912], ["H", "2i", 0.4645, 0.4621, 0.4218], ["O", "2i", 0.2961, 0.1687, 0.4784], ["N", "2i", 0.2304, 0.0078, 0.594], ["Br", "2i", 0.0894, 0.8148, 0.0637]], "relaxed_in": "r²SCAN+rVV10", "starting_structure": "a measured one from the Crystallography Open Database"}, "ground_state": {"method": "r²SCAN+rVV10", "program": "dft", "energy_above_hull_meV_per_atom": 201, "band_gap_eV": 2.92, "magnetic_order": "none"}, "notes_on_the_results": {"notes": ["Spin–orbit coupling doesn't change the gap in r²SCAN on this structure, and so is taken not to change HSE06's."]}, "run_times": {"this_property": ["HSE06 single point with band energies (62 atoms, 20 k-points, bands at 6 k-points): 57 s on 32 vCPUs (Intel Xeon).", "r²SCAN single point, 2 runs (62 atoms): 10 s (64 k-points) and 14 s (20 k-points) on 16 vCPUs.", "r²SCAN single point with band energies, 2 runs (62 atoms, 20 k-points): 15 s (bands at 7 k-points) and 33 s (bands at 73 k-points) on 16 vCPUs (Intel Xeon).", "r²SCAN+SOC single point with band energies (62 atoms, 20 k-points, with a search for the band edges over many further k-points): 39 s on 16 vCPUs (Intel Xeon).", "Together these used 60 vCPU-minutes.", "Of these, the runs added for a study of the band edges with spin–orbit coupling (methods run: r²SCAN, r²SCAN+SOC) used 30 vCPU-minutes.", "A calculation may also rest on runs that weren't added for it."]}}